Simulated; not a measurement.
{"formula": "TiBr4", "space_group": "Pa-3", "property": "relaxed structure and ground state", "method": {"name": "LDA", "program": "dft", "in_general": "The crystal is relaxed with density functional theory in a plane-wave PAW code, using LDA, the local density approximation, with spin. DFT starts from a learned potential's guess (PET-MAD or PET-OMat) where that lies near the starting structure, and from the starting structure too where the guess goes far. A few collinear magnetic orders are tried wherever a moment survives, and the relaxation keeps the starting symmetry unless such an order lowers it. All this is at 0 K, for perfectly ordered crystals, without zero-point energy, spin–orbit coupling, a Hubbard U or long-range dispersion forces.", "caveats": ["Its PAW files were made for PBE, and in tests two programs' LDA formation energies typically differed by 0.01 eV per atom, and by 0.02 in oxides."]}, "structure": {"cell": {"a": 10.712}, "sites": [["Ti", "8c", 0.1287, 0.1287, 0.1287], ["Br", "8c", 0.2524, 0.2524, 0.2524], ["Br", "24d", 0.0027, 0.2523, 0.0067]], "relaxed_in": "LDA", "starting_structure": "a measured one from the Crystallography Open Database", "before_relaxation": {"space_group": "Pa-3", "cell": {"a": 11.258}, "sites": [["Ti", "8c", 0.1311, 0.1311, 0.1311], ["Br", "8c", 0.248, 0.248, 0.248], ["Br", "24d", 0.0094, 0.2482, 0.0165]]}}, "values": {"volume_Å3_per_atom": 30.73, "density_g_per_cm3": 3.97, "formation_energy_eV_per_atom": -1.117, "band_gap_eV": 2.6, "least_direct_gap_eV": 2.6, "magnetic_order": "none"}, "measured": ["Measured at an unlisted temperature: a = 11.258 Å (Zhurnal Neorganicheskoi Khimii 35, 882, 1990; COD 1535632). The relaxed volume is 13.9% smaller. In the measured cell, the relaxed fractional coordinates put every atom within 0.15 Å of its measured place."], "notes_on_the_results": {"notes": ["Relaxed TiBr₄: space group Pa-3, 40 atoms in the primitive cell, 30.73 Å³ per atom, 3.97 g/cm³", "Neighbours: Ti has 4 Br (1 at 2.29 and 3 at 2.30 Å) [TiBr₄ tetrahedron]. Br1 has 1 Ti at 2.29 Å. Br2 has 1 Ti at 2.30 Å.", "The strongest bonds, judged by their lengths, form separate TiBr₄ groups, and the shortest contact between those is Br–Br at 3.72 Å.", "Formation energy: −1.117 eV per atom, from ω-Ti (space group P6/mmm; LDA puts this form 24 meV per atom lower than hcp Ti) and solid Br₂ (space group Cmce).", "Magnetism: no moments survive from a start with parallel spins.", "Band gap (LDA): 2.60 eV, direct, at Γ."]}, "run_times": {"this_calculation": ["The learned potential PET-MAD, first guess at the structure, which DFT may not use (40 atoms): 17 s on 4 vCPUs (AMD EPYC).", "LDA single point (40 atoms, 2×2×2 k-mesh, spin-polarised): 23 s on 4 vCPUs (AMD EPYC).", "LDA relaxation, 2 runs (40 atoms): 7 s (32 k-points, 2 steps) and 11 s (2×2×2 k-mesh, 6 steps) on 16 vCPUs (AMD EPYC).", "LDA single point with band energies (40 atoms, 3×3×3 k-mesh, bands at 18 k-points): 16 s on 16 vCPUs (AMD EPYC).", "LDA single point with band energies (40 atoms, 3×3×3 k-mesh, bands at 2 k-points): 11 s on 4 vCPUs (AMD EPYC).", "Together these used 12 vCPU-minutes."]}}